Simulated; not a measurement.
{"formula": "HgNi2TeO6", "space_group": "R3", "property": "magnetic ground state among collinear orders", "method": {"name": "r²SCAN+U (U = 2.4 eV on Ni)", "program": "dft", "known_error": "On oxides and halides with a U in our tests, it told rightly whether a magnet has a net moment or is an antiferromagnet in 158 of 184, missed measured ordered moments by 0.3 μB on average, and gave an order to 10 of 11 that really have none. Its competing phases and elements may have used any of our builds. Put on one zero, their energies agreed within 0.13 meV per atom in nine of ten, but about one magnetic run in fifty ended in another state."}, "notes": ["The moments are spins alone, and a site's is that within a sphere whose radius is about 0.4 of its atom's shortest bond.", "A label such as Ni1 counts that element's sites, in the structure's order.", "The values with spin–orbit coupling rest on a further run, with no atom moved and the spins started along c. All the others leave it out.", "In our tests on oxides of divalent Mn or Ni, the gap in r²SCAN with a U was mostly too narrow, by up to 1.8 eV."], "caution": "Some of these results are doubtful; see the notes after them.", "values": {"magnetic_order": "ferrimagnetic", "kind_of_order_is_decided_in_this_method": true, "net_moment_μB_per_formula_unit": 0.0, "site_moments_μB": {"Ni1": 1.68, "Ni2": -1.7}, "with_spin_orbit": {"sizes_of_spin_moments_μB": {"Ni": 1.69}}, "without_it_on_the_same_k_points": {"sizes_of_spin_moments_μB": {"Ni": 1.69}}, "list_of_orders": [{"order": "the ground state's order (spins opposed in all of the Ni1–Ni2 pairs at 3.73 Å and all at 4.03 Å)", "energy_meV_per_magnetic_atom": -34}, {"order": "spins opposed in none of the Ni1–Ni2 pairs at 3.73 Å and all at 4.03 Å", "energy_meV_per_magnetic_atom": -31}, {"order": "spins opposed in 2/3 of the Ni1–Ni2 pairs at 3.73 Å and 2/3 at 4.03 Å", "energy_meV_per_magnetic_atom": -23}, {"order": "spins opposed in 1/3 of the Ni1–Ni2 pairs at 3.73 Å and 2/3 at 4.03 Å", "energy_meV_per_magnetic_atom": -23}, {"order": "parallel spins", "energy_meV_per_magnetic_atom": 0}]}, "structure": {"cell": {"a": 5.296, "c": 14.253}, "sites": [["Hg", "3a", 0, 0, 0], ["Ni", "3a", 0, 0, 0.2215], ["Ni", "3a", 0, 0, 0.7378], ["Te", "3a", 0, 0, 0.5361], ["O", "9b", 0.0145, 0.3423, 0.1397], ["O", "9b", 0.082, 0.7176, 0.2944]], "relaxed_in": "r²SCAN+U (U = 2.4 eV on Ni)", "starting_structure": "a calculated one from the Alexandria database"}, "ground_state": {"method": "r²SCAN+U", "program": "dft", "energy_above_hull_meV_per_atom": 32}, "notes_on_the_results": {"notes": ["By their coarse meshes of k-points, the list's energies can be several meV off.", "Its opposed Ni moments are equal, as in an antiferromagnet, and it counts as ferrimagnetic only because no symmetry relates their sites. Spins are opposed in all of the Ni1–Ni2 pairs at 3.73 Å and in all at 4.02 Å. The pairs that O bridges at over 140° are Ni–O–Ni at 4.02 Å (146°), all opposed.", "This is the lowest state found from nine collinear starts. The list's distances and energies, per Ni, are from rougher runs with fewer k-points, on the structure relaxed from parallel spins. With the two compared states relaxed and with the full k-points, this state lies 36 meV per Ni below parallel spins. The list leaves out further states, from −13.5 up."]}}